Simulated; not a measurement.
{"formula": "C10H24Cl4CuN4S2", "space_group": "P-1", "property": "effective masses", "method": {"name": "r²SCAN+rVV10 without spin–orbit coupling or phonons, as the bare bands' conductivity masses, averaged over each edge's carriers at 300 K", "program": "The DFT code and BoltzTraP2 26.3.1"}, "notes": ["A carrier's mass is the harmonic mean over directions.", "The distance to the next band is the least at one k-point, among the states within 0.1 eV of the edge.", "The moments are held in their order, which a real crystal may have lost at 300 K. Another order, even of nearly the same energy, can halve or double a heavy mass.", "Values are capped at 50 mₑ. A heavier mass is only rough, and the interpolation's noise can make it far too light.", "The remaining notes are on the crystal's structure and ground state.", "r²SCAN binds monovalent Cu in halides too weakly against divalent Cu and the metal, by 0.3 to 0.5 eV for each Cu atom in our tests against measurement. So it makes the real CuCl, CuBr and CuI unstable, and halides with less Cu too stable.", "Without a U, the gap in r²SCAN+rVV10 of a compound with moments on an open d shell can be several times too narrow.", "r²SCAN+rVV10 can choose the wrong magnetic order, or give one to a crystal that really has none."], "caution": "Some of these results are doubtful; see the notes after them.", "structure": {"cell": {"a": 7.556, "b": 7.88, "c": 8.728, "alpha": 102.25, "beta": 93.23, "gamma": 114.34}, "sites": [["N", "2i", 0.027, 0.4852, 0.8035], ["N", "2i", 0.3568, 0.6859, 0.8341], ["H", "2i", 0.0559, 0.3964, 0.8602], ["H", "2i", 0.113, 0.5313, 0.2127], ["H", "2i", 0.164, 0.1461, 0.6497], ["H", "2i", 0.2185, 0.0234, 0.4786], ["H", "2i", 0.2911, 0.4387, 0.538], ["H", "2i", 0.3907, 0.0749, 0.8219], ["H", "2i", 0.357, 0.3155, 0.3769], ["H", "2i", 0.3896, 0.6011, 0.8922], ["H", "2i", 0.4218, 0.7399, 0.4347], ["H", "2i", 0.4325, 0.9419, 0.6465], ["H", "2i", 0.4726, 0.8097, 0.8294], ["H", "2i", 0.4873, 0.6156, 0.273], ["Cu", "1a", 0, 0, 0], ["C", "2i", 0.1717, 0.6449, 0.788], ["C", "2i", 0.2785, 0.1096, 0.6016], ["C", "2i", 0.3292, 0.992, 0.6988], ["C", "2i", 0.412, 0.4067, 0.4989], ["C", "2i", 0.4582, 0.2945, 0.6045], ["S", "2i", 0.1006, 0.7867, 0.6959], ["Cl", "2i", 0.218, 0.944, 0.1441], ["Cl", "2i", 0.2433, 0.3044, 0.0069]], "relaxed_in": "r²SCAN+rVV10", "starting_structure": "a measured one from the Crystallography Open Database"}, "values": {"electron_mass_mₑ": "over 50", "electron_masses_by_direction_mₑ": {"along b": 43, "at 25° from [111]": "over 50", "at 8° from [10−1]": "over 50"}, "electron_density_of_states_mass_mₑ": 13, "effective_density_of_conduction_states_at_300_K_per_cm3": 1.1e+21, "distance_to_the_next_conduction_band_of_its_spin_eV": 2.65, "hole_mass_mₑ": "over 50", "hole_masses_by_direction_mₑ": {"at 10° from [110]": 49, "at 13° from [1−10]": "over 50", "at 16° from the normal to the ab plane": "over 50"}, "hole_density_of_states_mass_mₑ": 13, "effective_density_of_valence_states_at_300_K_per_cm3": 1.2e+21, "distance_to_the_next_valence_band_of_its_spin_eV": 0.32}, "ground_state": {"method": "r²SCAN+rVV10", "program": "dft", "energy_above_hull_meV_per_atom": 144, "magnetic_order": "antiferromagnetic"}, "notes_on_the_results": {"notes": ["Electrons: 42.6 mₑ along b, 360 at 25° from [111] and 1400 at 8° from [10−1], with a harmonic mean of 110. Their density-of-states mass, with all bands and valleys, is 12.7 mₑ. At the edge's own wavevector, the next band of its spin lies 2.76 eV higher. Among the states within 0.1 eV of the edge, that vertical distance falls to about 2.65 eV.", "Holes: 48.7 mₑ at 10° from [110], 150 at 13° from [1−10] and 280 at 16° from the normal to the ab plane, with a harmonic mean of 97. Their density-of-states mass, with all bands and valleys, is 12.9 mₑ. At the edge's own wavevector, the next band of its spin lies 0.39 eV lower. Among the states within 0.1 eV of the edge, that vertical distance falls to about 0.32 eV.", "The gap of these bands, 1.37 eV, is well under HSE06's, 3.04, but HSE06 can overstate the gaps of such compounds, so either may be the nearer.", "The magnetic cell is twice as large as the crystal's primitive cell. That folds the bands, so the next band can be the same one, brought from another wavevector.", "A check of the slopes at some points suggests that the interpolation makes the holes about 8% too heavy.", "The remaining notes are on the crystal's structure and ground state.", "Its volume ends 5% smaller than in the measured structure from which it began. The calculation leaves out thermal and zero-point expansion."], "on_the_method": {"known_error": "We have no test on magnets or on crystals of molecules or on bands as narrow as its electrons' and holes', whose masses depend strongly on the functional, and whose real carriers often hop as small polarons."}}, "run_times": {"this_property": ["r²SCAN+rVV10 single point with band energies, 4 runs (90 atoms, 60 k-points, spin-polarised): from 98 s (bands at 40 k-points) to 9.2 min (bands at 320 k-points) on 16 vCPUs (Intel Xeon), summing to 18 min.", "BoltzTraP2, band interpolation and Boltzmann transport (90 atoms, 6 bands, 37 irreducible k-points): 3 s on 4 vCPUs (AMD EPYC).", "Together these used 4.9 vCPU-hours."]}}